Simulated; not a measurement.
{"formula": "LiTl2CoF6", "space_group": "Immm", "property": "electric field gradients and quadrupole couplings", "method": {"name": "r²SCAN+U (U = 2.3 eV on Co)", "program": "dft", "known_error": "In our tests on 74 crystals, none a known magnet or with a U, 83 quadrupole couplings lay typically 10% from the measured ones, but small ones can be far off, and in four salts with nearly degenerate d orbitals Fe's Mössbauer splittings were mostly 1.6 to 3 times too large."}, "notes": ["The gradients are for atoms at rest. Vzz is the tensor's principal value of largest size. A coupling is the size of eQVzz/h, for the isotope's tabulated quadrupole moment Q (Stone, IAEA, INDC(NDS)-0833, 2021). A site's number counts its element's sites in the structure's order.", "Spin–orbit coupling is left out, which can move the gradients at and beside Tl. In our tests it moved some heavy elements' by next to nothing, and Bi's in Bi₂Se₃ by over half.", "We haven't compared a gradient at Tl with measurement, so the known error doesn't cover it.", "The gradients are those of the magnetic state, whose order, uneven filling of the orbitals or slight distortion can give a site a gradient or an asymmetry that the structure's symmetry forbids. Where it makes a site's atoms differ, the largest is given. An NQR line leaves out the hyperfine field of that order, which would split it.", "The remaining notes are on the crystal's structure and ground state.", "In our tests on five chlorides and bromides, the gap in r²SCAN with a U was up to 1.5 eV too narrow. We have tested no fluoride, whose gap may be several eV too narrow.", "r²SCAN+U can choose the wrong magnetic order, or give one to a crystal that really has none.", "With a U, an order of the d orbitals can distort a crystal far more than it really does."], "caution": "Some of these results are doubtful; see the notes after them.", "structure": {"cell": {"a": 5.798, "b": 5.829, "c": 8.171}, "sites": [["Li", "2a", 0, 0, 0], ["Tl", "4j", 0.5, 0, 0.2508], ["Co", "2c", 0.5, 0.5, 0], ["F", "4i", 0, 0, 0.2586], ["F", "8n", 0.2692, 0.2629, 0]], "relaxed_in": "r²SCAN+U (U = 2.3 eV on Co)", "starting_structure": "a calculated one from the Open Quantum Materials Database"}, "values": {"sites": {"Li": {"Vzz_1e21_V_per_m2": -0.058, "asymmetry": 0.13, "isotope": "7Li", "quadrupole_coupling_size_MHz": 0.056, "highest_NQR_line_MHz": 0.028}, "Tl": {"Vzz_1e21_V_per_m2": -0.92, "asymmetry": 0.9}, "Co": {"Vzz_1e21_V_per_m2": 22.4, "asymmetry": 0.11, "isotope": "59Co", "quadrupole_coupling_size_MHz": 227, "highest_NQR_line_MHz": 48.6}, "F1": {"Vzz_1e21_V_per_m2": 7.61, "asymmetry": 0.33, "Vzz_axis": "along c (along its bonds to Co and Li)"}, "F2": {"Vzz_1e21_V_per_m2": 7.79, "asymmetry": 0.2, "Vzz_axis": "towards a neighbouring Co"}}}, "ground_state": {"method": "r²SCAN+U", "program": "dft", "energy_above_hull_meV_per_atom": 47, "magnetic_order": "antiferromagnetic"}, "notes_on_the_results": {"notes": ["By Löwdin's projections, F1's p orbital along the axis of Vzz holds 1.85 electrons, and the two across it 1.91 each on average; F2's p orbital along the axis of Vzz holds 1.84 electrons, and the two across it 1.91 each on average. These counts move charge from anions to cations, so they compare only between sites with like neighbours, and to about 0.03 electron. In our tests an imbalance of under 0.2 electron followed the gradient poorly.", "Where the asymmetry is near 1, Vzz's sign and axis say little.", "The remaining notes are on the crystal's structure and ground state.", "The crystal's structure is within 0.1 Å of space group Fm-3m.", "The crystal's relaxation began in space group Fm-3m with 10 atoms in the primitive cell, and didn't keep that symmetry.", "Another structure of this formula, one from OQMD in space group R-3m, lies 7 meV per atom below the crystal.", "The electrons with a U may settle in several states, and this is the lowest that a search found in this cell."]}, "run_times": {"this_property": ["r²SCAN+U single point with electric field gradients (20 atoms, 150 k-points, spin-polarised): 36 s on 16 vCPUs (Intel Xeon).", "r²SCAN+U single point (20 atoms, 150 k-points, spin-polarised): 44 s on 16 vCPUs (Intel Xeon).", "Together these used 21 vCPU-minutes."]}}